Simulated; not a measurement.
{"film": "amorphous In–Ga–Zn oxide (In:Ga:Zn = 1:3:2)", "defect": "an oxygen vacancy", "method": "Plane-wave PAW DFT in VASP 6.6.1, with the potentials In_d, Ga_d_GW, Zn, O and H, at 450 eV, in a periodic amorphous cell of about 72 metal atoms, made self-consistent at the one k-point (¼, ¼, ¼). Each run begins with a rough one in PBEsol, which in a charged cell gives a BRMIX warning, as it starts from neutral atoms. Every run is a single point at a structure that r²SCAN relaxed in our DFT code, in a cell that a learned potential had quenched. A defect's structure is a minimum from a search about one site. It needn't be the lowest there, nor its charge the stable one. The cell has one defect for about 100 O, and a uniform background cancels any charge. Its O are matched to the perfect film's by the least movement, which also names any vacant site, and a distance from the defect is from the nearest of that site and its H. r²SCAN and LAK are meta-GGAs, and HSE06 is a screened hybrid. A quadrupole coupling, as NMR sees it, is C_Q = eQV_zz/h, where V_zz is the largest principal value in size of the electric field gradient at the nucleus, with the atoms at rest and no spin. η is that tensor's asymmetry, from 0 to 1, and near 1 the sign of C_Q means little. Q is 2.85783 for ²H, −25.58 for ¹⁷O, 772 for ¹¹⁵In, 107 for ⁷¹Ga and 122 for ⁶⁷Zn, in mb (Pyykkö, Mol. Phys. 116, 1328, 2018), the last good to 8%. The cores are frozen, so their polarisation is left out. The atoms described are any H, any hydroxyl's O, the nearest metal to any H on metal and, where electrons are trapped, the nearby metal or pair of metals whose spheres gain most s electrons in r²SCAN. Beside an H, those must also match the metals that hold the electrons in our DFT code. If that leaves no O or no metal, the most changed one is added, which is that within 4 Å whose 1s level the defect moves most, up or down. In, Ga and Zn count as bonded to O within 2.65, 2.35 and 2.5 Å, and to H within 2.45, 2.2 and 2.25, and H to O within 1.3.", "film's_making": "The film is modelled by 8 cubic, periodic and stoichiometric cells of 168 atoms, with no surface and no hydrogen of their own. A learned potential cooled each from a melt, at 10 K/ps from 1,900 to 700 K, at no pressure. r²SCAN relaxed the cells to zero pressure, though a cube keeps a shear stress of about 1 GPa, and aged them: it put a vacancy (neutral, and +2) or a proton at each O, or a hydride beside each metal atom, relaxed, undid that and relaxed again, and kept any form that was over 0.04 eV lower with no O–O or metal–metal bond. A wider search can still find lower ones. A sputtered or ALD film isn't made so, and its structure may differ.", "known_errors": "Against PySCF's r²SCAN with all electrons in 11 small molecules, the gradients at In, Ga and Zn were on average 10 to 12% too small with the usual potentials, and 2 to 4% with semicore ones, which free the next s and p shells. With either they were about 4% too small at O, and 3% too large at H. In four cells of amorphous InGaZnO₄, semicore potentials raised In's by 10%, Ga's by 9% and Zn's by 4%. No value here is corrected for that. In five defects' cells with the usual potentials, a cutoff of 600 eV or four k-points moved an element's in r²SCAN by under 1% on average. No larger cell was tried, and no second code has repeated a film.", "lab_check": "Against seven measured couplings of Zn, Ga and O in crystalline oxides and hydroxides, r²SCAN's median miss was 20%, which misses our bar of 15%, LAK's 20% and HSE06's 18%. r²SCAN's were 20 to 26% too small at three Ga, 43% at the one Zn, and up to 17% too large at three O. With semicore potentials, which we tried afterwards, its median miss was 18%. We found none at In or H, or in a film.", "series": "Quadrupole couplings: oxygen vacancies in amorphous In–Ga–Zn oxide (In:Ga:Zn = 1:3:2)", "cell": {"name": "cell 8, site 94", "atoms_with_no_defect": "In12 Ga36 Zn24 O96", "side_Å": 12.84, "film's_density_g/cm³": 5.48}, "charge": "0", "metals_about_the_vacant_site_in_the_perfect_film": "InGa2", "atoms_within_4_Å_of_the_defect_or_described_below,_by_their_numbers_in_this_cell,_xyz_in_Å": "the vacant site: 0.00 0.00 0.00; Ga 25: -0.21 1.48 0.50; Ga 43: 1.75 0.08 0.12; O 83: -2.00 1.17 -0.39; In 1: -1.47 -0.38 -1.97; O 164: -0.10 2.22 -1.52; O 161: -0.88 -1.71 1.98; O 79: 2.19 -1.56 -0.62; O 132: -0.95 1.48 2.23; O 152: -0.73 -2.42 -1.47; O 124: 0.37 -0.26 -2.92; Ga 47: -1.77 -0.15 2.47; O 106: 2.63 1.43 -0.88; Zn 49: -1.28 -2.85 0.46; Zn 56: 1.39 1.34 -2.51; O 92: 0.80 3.08 0.80; Zn 52: 1.21 -2.05 -2.28; O 165: 2.88 0.52 1.61; O 100: -3.36 -0.75 -1.25; Ga 34: -1.93 2.82 -1.50; Ga 30: -3.79 0.67 0.14", "nuclei": [{"nucleus": "¹⁷O of atom 83", "is": "the most changed O within 4 Å", "neighbours_(and_how_many_O_each_metal_has)": "Ga at 1.93 Å (5 O), Ga at 1.99 Å (5 O), Ga at 2.03 Å (4 O), In at 2.28 Å (5 O)", "from_the_defect_Å": 2.35, "in_the_perfect_film": "Ga at 1.88 Å (5 O), Ga at 1.92 Å (5 O), Ga at 1.93 Å (5 O), In at 2.39 Å (6 O)", "moved_from_there_Å": 0.34, "in_the_perfect_film_in_r²SCAN": {"C_Q_MHz": 3.13, "η": 0.78}, "C_Q_MHz": {"r²SCAN": -2.05, "LAK": -1.95, "HSE06": -2.07}, "η": {"r²SCAN": 0.58, "LAK": 0.58, "HSE06": 0.54}}, {"nucleus": "⁷¹Ga of atom 43", "is": "a metal with a share of the trapped electrons", "neighbours": "O at 1.85, 1.90 and 1.92 Å; nearest metal Ga at 2.44 Å", "from_the_defect_Å": 1.75, "in_the_perfect_film": "O at 1.82, 1.84, 1.84 and 1.86 Å; nearest metal Ga at 2.94 Å", "moved_from_there_Å": 0.24, "s_electrons_gained_in_r²SCAN": 0.1, "in_the_perfect_film_in_r²SCAN": {"C_Q_MHz": 13.4, "η": 0.9}, "C_Q_MHz": {"r²SCAN": -19.5, "LAK": -21.0, "HSE06": -20.5}, "η": {"r²SCAN": 0.96, "LAK": 0.91, "HSE06": 0.95}}, {"nucleus": "⁷¹Ga of atom 25", "is": "a metal with a share of the trapped electrons", "neighbours": "O at 1.88, 1.91, 2.03 and 2.16 Å; nearest metal Ga at 2.44 Å", "from_the_defect_Å": 1.58, "in_the_perfect_film": "O at 1.85, 1.86, 1.86, 1.93 and 2.16 Å; nearest metal Ga at 2.85 Å", "moved_from_there_Å": 0.4, "s_electrons_gained_in_r²SCAN": 0.08, "in_the_perfect_film_in_r²SCAN": {"C_Q_MHz": 16.5, "η": 0.66}, "C_Q_MHz": {"r²SCAN": -14.9, "LAK": -16.0, "HSE06": -15.7}, "η": {"r²SCAN": 0.57, "LAK": 0.53, "HSE06": 0.56}}], "other_atoms_within_4_Å": {"columns": "the atom (and its neighbours), its distance from the defect in Å, C_Q in MHz in the perfect film in r²SCAN, the same here in r²SCAN, LAK and HSE06, and η here in r²SCAN", "rows": ["In 1 (5 O, was 6 O) 2.49 253 -371 -369 -393 0.52", "O 164 (InGa2Zn) 2.70 -3.05 -2.82 -2.73 -2.92 0.56", "O 161 (Ga2Zn) 2.76 4.79 4.51 4.18 4.71 0.44", "O 79 (Ga2Zn) 2.76 5.57 5.53 5.09 5.78 0.17", "O 132 (InGa2) 2.84 4.64 4.51 4.19 4.78 0.53", "O 152 (InGaZn2) 2.93 2.40 2.15 -2.05 -2.25 0.99", "O 124 (In2Zn2) 2.96 -1.64 -2.40 -2.24 -2.51 0.66", "Ga 47 (4 O) 3.04 21.4 18.6 18.6 19.1 0.59", "O 106 (InGaZn2) 3.12 -2.57 2.82 2.59 2.93 0.81", "Zn 49 (4 O) 3.16 14.4 14.4 14.5 14.5 0.31", "Zn 56 (5 O) 3.17 13.7 20.7 21.1 20.9 0.64", "O 92 (In2Ga2) 3.28 3.73 3.32 3.15 3.40 0.69", "Zn 52 (4 O) 3.30 -22.7 -23.1 -23.3 -24.0 0.83", "O 165 (In2GaZn, was In2Ga) 3.34 5.16 3.87 3.61 4.05 0.40", "O 100 (InGa2) 3.67 4.93 4.84 4.47 5.06 0.26", "Ga 34 (5 O) 3.73 6.5 6.1 6.3 6.5 0.11", "Ga 30 (5 O) 3.86 24.1 22.8 23.1 23.5 0.75"]}, "run_times": ["r²SCAN ground state, with core levels and field gradients, in VASP, 2 runs (167 to 168 atoms): 668 to 898 s each on 16 vCPUs (Intel Xeon).", "LAK ground state, with core levels and field gradients, in VASP (167 atoms): 805 s on 16 vCPUs (AMD EPYC).", "HSE06 ground state, with core levels and field gradients, in VASP (167 atoms): 2,856 s on 16 vCPUs (Intel Xeon)."]}